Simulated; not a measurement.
{"formula": "CaYCu4Si4", "space_group": "P4/mmm", "property": "Bader charges", "method": {"name": "r²SCAN, with Bader's analysis of the density", "program": "our DFT code", "known_error": "In our tests on over 100 crystals, our DFT code's and VASP's mean charges of an element differed by 0.01 e in the median, and by about 0.3 e at most, in perchlorates, where our DFT code's match a calculation with all the electrons."}, "notes": ["Sites are numbered by element in the order of the structure's list, and are given only where an element's atoms differ by 0.05 e or more.", "A Bader charge is not an oxidation state: in a salt it's usually smaller, and in an alloy it also counts how the atoms share the space.", "Our own script averages the atoms' charges, and gives any maximum of the density on a bond between two like atoms of a non-metal or metalloid to those atoms.", "Electrons between the atoms, as in an electride, count as an atom's unless the density has a maximum there."], "values": {"mean_charges_e": {"Ca": 1.37, "Y": 1.71, "Cu": -0.3, "Si": -0.47}, "charges_of_unlike_sites_e": {"Si1": -0.52, "Si2": -0.42}, "mean_basin_volumes_Å3": {"Ca": 12.7, "Y": 14.9, "Cu": 14.4, "Si": 18.1}}, "structure": {"cell": {"a": 3.989, "c": 9.918}, "sites": [["Ca", "1a", 0, 0, 0], ["Y", "1d", 0.5, 0.5, 0.5], ["Cu", "4i", 0, 0.5, 0.251], ["Si", "2g", 0, 0, 0.3819], ["Si", "2h", 0.5, 0.5, 0.1196]], "relaxed_in": "r²SCAN", "starting_structure": "a calculated one, made by putting other elements into a structure from the Materials Project or the Crystallography Open Database and relaxing it with the learned potential PET-OMat"}, "ground_state": {"method": "r²SCAN", "program": "our DFT code", "energy_above_hull_meV_per_atom": 0, "magnetic_order": "none"}, "run_times": {"this_property": ["Our DFT code, r²SCAN single point with Bader charges (10 atoms, 588 k-points): 21 s on 4 vCPUs (AMD EPYC)."]}}